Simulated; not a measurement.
{"formula": "ZrSnTe4", "space_group": "Cmc2_1", "property": "electric field gradients and quadrupole couplings", "method": {"name": "r²SCAN+rVV10", "program": "dft", "known_error": "In our tests on 74 crystals, 83 quadrupole couplings of various elements lay typically 10% from the measured ones, and within 25% four times in five, though small ones can be far off."}, "notes": ["The gradients are for atoms at rest. Vzz is the tensor's principal value of largest size. A coupling is the size of eQVzz/h, for the isotope's tabulated quadrupole moment Q (Stone, IAEA, INDC(NDS)-0833, 2021). A site's number counts its element's sites in the structure's order.", "Spin–orbit coupling is left out, which can move the gradients at and beside Sn and Te. In our tests it moved some heavy elements' by next to nothing, and Bi's in Bi₂Se₃ by over half."], "caution": "The crystal's structure or ground state is in some doubt; see the notes after the results.", "structure": {"cell": {"a": 4.075, "b": 16.439, "c": 11.46}, "sites": [["Zr", "4a", 0, 0.1497, 0], ["Sn", "4a", 0, 0.2754, 0.1899], ["Te", "4a", 0, 0.1099, 0.7364], ["Te", "4a", 0, 0.2256, 0.4306], ["Te", "4a", 0, 0.4, 0.6811], ["Te", "4a", 0, 0.4821, 0.4737]], "relaxed_in": "r²SCAN+rVV10", "starting_structure": "a calculated one, made by putting other elements into a structure from the Materials Project or the Crystallography Open Database and relaxing it with the learned potential PET-OMat"}, "values": {"sites": {"Zr": {"Vzz_1e21_V_per_m2": -3.35, "asymmetry": 0.05, "Vzz_axis": "towards a neighbouring Sn", "isotope": "91Zr", "quadrupole_coupling_size_MHz": 14.3, "highest_NQR_line_MHz": 4.28}, "Sn": {"Vzz_1e21_V_per_m2": -19.6, "asymmetry": 0.32}, "Te1": {"Vzz_1e21_V_per_m2": -25.5, "asymmetry": 0.07}, "Te2": {"Vzz_1e21_V_per_m2": 21.0, "asymmetry": 0.41}, "Te3": {"Vzz_1e21_V_per_m2": 54.1, "asymmetry": 0.06}, "Te4": {"Vzz_1e21_V_per_m2": 68.8, "asymmetry": 0.03}}}, "ground_state": {"method": "r²SCAN+rVV10", "program": "dft", "energy_above_hull_meV_per_atom": 5, "magnetic_order": "none"}, "notes_on_the_results": {"notes": ["Among the atoms of Zr, Vzz lies along 2 different directions.", "The remaining notes are on the crystal's structure and ground state.", "In r²SCAN+rVV10, a gap as narrow as this crystal's is often half the real one, or less."]}, "run_times": {"this_property": ["r²SCAN+rVV10 single point with electric field gradients (12 atoms, 120 k-points): 40 s on 4 vCPUs (AMD EPYC)."]}}